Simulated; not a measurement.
{"formula": "MgZr4Co5", "space_group": "P4/mmm", "property": "orbital make-up of the electronic states", "method": {"name": "r²SCAN, with Löwdin's projections of the states", "program": "our DFT code", "known_error": "In our tests on 61 crystals, our DFT code and VASP agreed within 0.05 eV on a centre and 1 point on a share nine times in ten, but another choice of orbitals often changes a share by 10 to 60% of itself, and typically moves a centre by 0.1 eV, or by 0.3 for an early metal's d and 0.7 for a metal's p."}, "notes": ["Our DFT code projects the states on free atoms' orbitals, made orthogonal by Löwdin's method, and our own script averages over energy, so counts and shares are approximate.", "A shell's centre is the mean energy of the middle 80% of its filled states, over all its element's atoms, and its marks are the means around their 10% and 90% points. Its count includes its share of the bonds, so a formally empty shell has one too.", "Energies are from the Fermi level, and states are counted down to −12 eV, or −17 for Zr 4d. A shell may have gaps between its marks, so its centre is a mean and needn't be a level. Weight in a distant band can pull a mark far out, and the centre too.", "Densities of states are of both spins, and are converged to about 5%, except beside narrow peaks and in dips. Those at the Fermi level are averaged over about 0.1 eV, so beside a steep edge they take in its tail.", "The rest of the states lies in shells that aren't named, such as most elements' outer s, or in no orbital, as between the atoms. Most metals' empty p shells aren't projected on, so their neighbours' counts and shares take in part of that weight.", "The remaining notes are on the crystal's structure and ground state.", "r²SCAN puts the magnetic metals Cr, Fe and Co too low in energy beside many of their compounds, so one that has been made can seem unstable, most of all where that element is among its competing phases.", "r²SCAN can give a metal moments that are too large, or that the real one lacks, and can choose the wrong order."], "caution": "The crystal's structure or ground state is in some doubt; see the notes after the results.", "structure": {"cell": {"a": 3.199, "c": 15.77}, "sites": [["Mg", "1a", 0, 0, 0], ["Zr", "2g", 0, 0, 0.1928], ["Zr", "2g", 0, 0, 0.3979], ["Co", "1d", 0.5, 0.5, 0.5], ["Co", "2h", 0.5, 0.5, 0.1018], ["Co", "2h", 0.5, 0.5, 0.2962]], "relaxed_in": "r²SCAN", "starting_structure": "a calculated one from the Alexandria database"}, "values": {"filled_shells": {"Zr 4d": {"electrons_per_atom": 3.2, "centre_eV": -2.44, "lower_mark_eV": -4.2, "upper_mark_eV": -0.7}, "Co 3d": {"electrons_per_atom": 7.8, "centre_eV": -2.31, "lower_mark_eV": -3.6, "upper_mark_eV": -1.2}}, "states_at_the_fermi_level_per_eV_per_atom": 0.52, "mean_states_per_eV_per_atom_in_ranges_from_the_fermi_level": {"−1.5 to 0 eV": 0.87, "−0.3 to 0 eV": 0.42, "0 to 0.3 eV": 0.58, "0 to 1.5 eV": 0.87}, "shares_at_the_fermi_level_percent": {"Zr 4d": 51, "Co 3d": 26, "the rest": 23}, "states_at_the_fermi_level_per_eV_per_atom_of_its_element": {"Zr 4d": 0.66, "Co 3d": 0.27}}, "ground_state": {"method": "r²SCAN", "program": "our DFT code", "energy_above_hull_meV_per_atom": 36, "magnetic_order": "ferrimagnetic", "kind_of_order_is_decided_in_this_method": false}, "notes_on_the_results": {"notes": ["Within 1.5 eV of the Fermi level the density of states, per eV and atom and averaged over about 0.1 eV, is highest (1.91) at −1.45 eV. Within 1.5 eV of the Fermi level it is lowest (0.38) at −0.35 eV.", "The remaining notes are on the crystal's structure and ground state.", "The magnetic order is undecided, since the lowest states are too close to rank with confidence.", "In its magnetic order, a distortion shifts atoms by up to 0.01 Å, which is averaged out in the structure that is given."]}, "run_times": {"this_property": ["Our DFT code, r²SCAN single point with density of states (10 atoms, 363 k-points, 2,205-point k-mesh for the density of states, spin-polarised): 1.8 min on 16 vCPUs (Intel Xeon)."]}}